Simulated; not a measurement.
{"formula": "NaCaBiF6", "space_group": "P3", "property": "electric field gradients and quadrupole couplings", "method": {"name": "r²SCAN", "program": "dft", "known_error": "In our tests on 74 crystals, 83 quadrupole couplings of various elements lay typically 10% from the measured ones, and within 25% four times in five, though small ones can be far off."}, "notes": ["The gradients are for atoms at rest. Vzz is the tensor's principal value of largest size. A coupling is the size of eQVzz/h, for the isotope's tabulated quadrupole moment Q (Stone, IAEA, INDC(NDS)-0833, 2021, and for Bi arXiv:2503.19488). A site's number counts its element's sites in the structure's order. The gradients are calculated with harder PAW data than usual, which can change the gradients at elements other than Bi by about a tenth.", "Spin–orbit coupling is left out, which can move the gradients at and beside Bi. In our tests it moved some heavy elements' by next to nothing, and Bi's in Bi₂Se₃ by over half.", "The remaining notes are on the crystal's structure and ground state.", "Without spin–orbit coupling, the gap in r²SCAN of a compound of Pb, Bi or Po can be far wider than the real one, as it is in PbTe and Bi₂Te₃.", "With spin–orbit coupling a gap in r²SCAN is usually too narrow, so it needn't be nearer the real one than the gap without."], "values": {"sites": {"Na": {"Vzz_1e21_V_per_m2": 1.41, "asymmetry": 0.0, "isotope": "23Na", "quadrupole_coupling_size_MHz": 3.54, "highest_NQR_line_MHz": 1.77}, "Ca": {"Vzz_1e21_V_per_m2": -0.46, "asymmetry": 0.0, "isotope": "43Ca", "quadrupole_coupling_size_MHz": 0.455, "highest_NQR_line_MHz": 0.097}, "Bi": {"Vzz_1e21_V_per_m2": 3.64, "asymmetry": 0.0, "Vzz_axis": "along c", "isotope": "209Bi", "quadrupole_coupling_size_MHz": 37.1, "highest_NQR_line_MHz": 6.19}, "F1": {"Vzz_1e21_V_per_m2": 3.38, "asymmetry": 0.24}, "F2": {"Vzz_1e21_V_per_m2": -3.6, "asymmetry": 0.43}}}, "structure": {"cell": {"a": 6.03, "c": 3.659}, "sites": [["Na", "1a", 0, 0, 0], ["Ca", "1b", "1/3", "2/3", 0.2523], ["Bi", "1c", "2/3", "1/3", 0.7309], ["F", "3d", 0.0817, 0.6942, 0.7483], ["F", "3d", 0.3884, 0.084, 0.2428]], "relaxed_in": "r²SCAN", "starting_structure": "a calculated one, made by putting other elements into a structure from the Materials Project or the Crystallography Open Database and relaxing it with the learned potential PET-OMat"}, "ground_state": {"method": "r²SCAN", "program": "dft", "energy_above_hull_meV_per_atom": 0, "magnetic_order": "none"}, "notes_on_the_results": {"notes": ["By Löwdin's projections, Bi's p orbital along the axis of Vzz holds 0.42 electrons, and the two across it 0.42 each on average. These counts move charge from anions to cations, so they compare only between sites with like neighbours, and to about 0.03 electron. In our tests an imbalance of under 0.2 electron followed the gradient poorly."]}, "run_times": {"this_property": ["r²SCAN single point with electric field gradients (9 atoms, 360 k-points, 800 eV cutoff): 45 s on 4 vCPUs (Intel Xeon).", "r²SCAN single point (9 atoms, 360 k-points): 18 s on 4 vCPUs (AMD EPYC).", "Together these used 4.2 vCPU-minutes."]}}